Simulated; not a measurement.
{"formula": "CsRb2LaF6", "space_group": "C2/m", "property": "spin–orbit splittings at the band edges", "method": {"name": "r²SCAN with spin–orbit coupling", "program": "dft", "known_error": "In our tests on 11 semiconductors with no atom heavier than tellurium, r²SCAN's split-off energies were typically 5% under the measured ones (in Carrier and Wei, arXiv:cond-mat/0403409), while its gaps are usually too narrow, and its spin splittings have had only one test against measurement (Sakano et al., arXiv:1205.3005)."}, "notes": ["The bands, and so the gap, were made self-consistent with spin–orbit coupling, with no atom moved.", "The crystal has an inversion, which with time reversal keeps every level twofold, so no band's spins are split.", "The remaining notes are on the crystal's structure and ground state.", "The gap of a halide in r²SCAN is typically 25 to 35% too narrow, by our tests."], "caution": "Some of these results are doubtful; see the notes after them.", "values": {"r²SCAN_gap_without_the_coupling_eV": 6.38, "r²SCAN_gap_with_the_coupling_eV": 6.3, "valence_top_at": "Γ", "conduction_bottom_at": "Γ", "valence_spin_splitting_meV": 0, "valence_spin_splitting_coefficient_α_eV_Å": 0, "conduction_spin_splitting_meV": 0, "conduction_spin_splitting_coefficient_α_eV_Å": 0}, "structure": {"cell": {"a": 11.945, "b": 6.987, "c": 6.997, "beta": 123.86}, "sites": [["Cs", "2a", 0, 0, 0], ["Rb", "4i", 0.2476, 0, 0.7128], ["La", "2d", 0, 0.5, 0.5], ["F", "4i", 0.2928, 0, 0.1455], ["F", "8j", 0.0853, 0.2705, 0.3717]], "relaxed_in": "r²SCAN", "starting_structure": "a calculated one from the Alexandria database"}, "ground_state": {"method": "r²SCAN", "program": "dft", "energy_above_hull_meV_per_atom": 61, "magnetic_order": "none"}, "notes_on_the_results": {"notes": ["Without the coupling, the valence edge at Γ has three levels within 212 meV. With it, the second pair of levels there lies 127 meV lower than the first, and the third 351 meV lower. The closest fit to one threefold level has a split-off energy of 238 meV. That doesn't count as a value, since without the coupling another level lies only 210 meV beyond them, and may be among those pairs.", "Without the coupling, the conduction edge isn't a threefold level that lies clear of the other bands, so it gets no split-off energy."]}, "run_times": {"this_property": ["r²SCAN+SOC single point with band energies (10 atoms, 48 k-points, with a search for the band edges over many further k-points): 11 s on 16 vCPUs (Intel Xeon)."]}}